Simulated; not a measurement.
{"material": "NiAl(110) on KBr(001) (rock salt structure)", "family": "metal films on oxides and halides", "design": {"metal": "NiAl(110)", "substrate": "KBr(001)"}, "interface": "NiAl(110) on KBr(001) (rock salt structure)", "metal_structure": "caesium chloride", "model": "A clean film on a clean face, at 0 K. It is strained to a common cell with at least six of its atoms to a layer, and never to a smaller one or a multiple of that, even where the two lattices match, so it usually meets the face at many different sites. The work of adhesion is the work to part them, or twice the metal's surface energy if that is less. The contact angle follows from it by the Young–Dupré equation.", "method": "r²SCAN+rVV10 with PAW, in the DFT code. The learned potential PET-MAD searched for the face's reconstruction and the film's placing, and DFT relaxed the lowest that it found, with the ceramic's lower half held and the film's outer layers rigid. There is no dipole correction. Each material's crystal, the ceramic's surface energy and the metal's were calculated once beforehand, and aren't among this design's timed runs. The crystals are from the DFT code, and a surface energy whose method isn't given above is from the DFT code.", "check_against_measurements": {"summary": "The work of adhesion was compared with published wetting, mostly read at second hand (Harding 1970, Ogino 1973, Li 1992, Gladkikh 2015, and others). Nearly all is of liquid drops, whose works were divided by 0.78, the median ratio of the liquids' measured tensions to the calculated surface energies. On 46 pairs, changes were 0.73 J/m² off, against 0.84 for predicting none, but changes of substrate alone were no better than predicting none, and Fe, Co and Ni on silica came out about 1 J/m² too low. So the least change is supported only for a change of metal. A single contact angle, fitted to all pairs, does better, at 0.60. Pairs that reacted in the laboratory were left out, though some are allowed here, such as Ti on MgO. The angle was not scored, and the height and the barrier are unchecked. Three pairs that were found later, on Y₂O₃ and BaTiO₃, were missed by 0.4 to 0.6 J/m², and leave those figures nearly as they are. Only 16 of the listed crystals were compared, so the rest are unchecked, as are films of Sb, Bi and compounds.", "properties": {"work of adhesion": {"bar": "missed, with an error in a change of 0.73 J/m² where at most 0.45 was allowed, and 73% of signs right where 80% were needed", "least_change_taken_as_resolved": "0.8 J/m²"}}, "failed": {"a work of adhesion's change between two substrates": "an error in a change of 0.68 J/m², against a bar of 0.45 and 0.60 for predicting no change"}}, "warnings": ["The film is perfectly ordered, and none of its elements is let gather at a face. Its contact angle is only formal."], "work_of_adhesion_J_per_m2": 0.29, "work_to_part_J_per_m2": 0.29, "work_to_part_before_sides_relax_J_per_m2": 0.3, "work_to_part_by_PET_MAD_J_per_m2": 0.04, "given_back_as_sides_relax_J_per_m2": {"film": 0.01, "ceramic": 0.0}, "contact_angle_degrees": 149, "metal_surface_energy_J_per_m2": 2.0, "ceramic_surface_energy_mean_of_both_faces_J_per_m2": 0.19, "first_layer_above_highest_ceramic_atom_angstrom": 3.42, "first_layer_to_nearest_ceramic_atom": {"Al–Br": {"least_angstrom": 3.42, "mean_angstrom": 3.85, "film_atoms": 11, "film_atoms_near_the_least": 5, "near_means_within_angstrom": 0.35}, "Al–K": {"least_angstrom": 3.53, "mean_angstrom": 3.9, "film_atoms": 11, "film_atoms_near_the_least": 3, "near_means_within_angstrom": 0.35}, "Ni–Br": {"least_angstrom": 3.69, "mean_angstrom": 4.0, "film_atoms": 11, "film_atoms_near_the_least": 8, "near_means_within_angstrom": 0.35}, "Ni–K": {"least_angstrom": 3.54, "mean_angstrom": 4.04, "film_atoms": 11, "film_atoms_near_the_least": 3, "near_means_within_angstrom": 0.35}}, "in_the_top_angstrom_of_a_cell_of_the_bare_face": "1 Br and 1 K", "area_angstrom2": 128.2, "film_principal_strains": [0.0347, -0.0245], "angle_as_laid_between_film_shortest_in_plane_bond_and_face_shortest_repeat_degrees": 9.5, "k_mesh": [3, 2, 1], "electron_barrier_with_HSE06_edges_eV": 3.14, "ceramic_HSE06_gap_on_its_mesh_eV": 5.69, "barrier_range_over_the_middle_atoms_eV": 0.08, "barrier_definition": "The bulk's HSE06 conduction edge, lined up on the electrostatic potential at the slab's middle atoms, less the slab's r²SCAN+rVV10 Fermi level. The range is the span of those atoms' line-ups. That span is between single sites of a thin, relaxed slab, and isn't the mean's error. In 173 test designs the innermost atoms alone moved the mean by at most about 0.25 eV.", "crystals": ["KBr is indexed in Fm-3m, with a = 6.537 Å, as DFT relaxed it. It started from the Crystallography Open Database's entry 9008650, which PET-MAD relaxed first.", "NiAl is indexed in Pm-3m, with a = 2.857 Å, as DFT relaxed it. It started from the Crystallography Open Database's entry 9008802, which PET-MAD relaxed first."], "structure_relaxed_by_PET_MAD": {"cell_angstrom": [[9.244, 0.0, 0.0], [0.0, 13.866, 0.0], [0.0, 0.0, 27.395]], "elements": ["Br", "Br", "Br", "Br", "Br", "Br", "K", "K", "K", "K", "K", "K", "Br", "Br", "Br", "Br", "Br", "Br", "K", "K", "K", "K", "K", "K", "Br", "Br", "Br", "Br", "Br", "Br", "K", "K", "K", "K", "K", "K", "Al", "Al", "Al", "Al", "Al", "Al", "Al", "Al", "Al", "Al", "Al", "Ni", "Ni", "Ni", "Ni", "Ni", "Ni", "Ni", "Ni", "Ni", "Ni", "Ni", "Al", "Al", "Al", "Al", "Al", "Al", "Al", "Al", "Al", "Al", "Al", "Ni", "Ni", "Ni", "Ni", "Ni", "Ni", "Ni", "Ni", "Ni", "Ni", "Ni", "Al", "Al", "Al", "Al", "Al", "Al", "Al", "Al", "Al", "Al", "Al", "Ni", "Ni", "Ni", "Ni", "Ni", "Ni", "Ni", "Ni", "Ni", "Ni", "Ni", "Al", "Al", "Al", "Al", "Al", "Al", "Al", "Al", "Al", "Al", "Al", "Ni", "Ni", "Ni", "Ni", "Ni", "Ni", "Ni", "Ni", "Ni", "Ni", "Ni"], "positions_angstrom": [[2.312, 2.307, 5.5], [2.312, 6.929, 5.5], [2.312, 11.551, 5.5], [6.934, 2.307, 5.5], [6.934, 6.929, 5.5], [6.934, 11.551, 5.5], [0.002, 13.861, 5.517], [0.002, 4.617, 5.517], [0.002, 9.239, 5.517], [4.624, 13.861, 5.517], [4.624, 4.617, 5.517], [4.624, 9.239, 5.517], [0.0, 0.0, 8.8], [0.0, 4.622, 8.8], [0.0, 9.244, 8.8], [4.622, 0.0, 8.8], [4.622, 4.622, 8.8], [4.622, 9.244, 8.8], [2.311, 2.311, 8.8], [2.311, 6.933, 8.8], [2.311, 11.555, 8.8], [6.933, 2.311, 8.8], [6.933, 6.933, 8.8], [6.933, 11.555, 8.8], [2.317, 2.32, 12.047], [2.312, 6.957, 12.059], [2.315, 11.58, 12.065], [6.93, 2.295, 12.061], [6.932, 6.913, 12.058], [6.93, 11.558, 12.046], [0.001, 0.004, 12.07], [0.006, 4.619, 12.11], [-0.006, 9.258, 12.106], [4.622, 0.003, 12.227], [4.62, 4.616, 12.16], [4.624, 9.249, 12.16], [10.922, 17.59, 15.757], [12.608, 7.493, 15.734], [10.083, 8.767, 15.79], [11.766, 12.543, 15.726], [13.446, 16.32, 15.754], [15.118, 20.117, 15.738], [14.278, 11.291, 15.756], [15.961, 15.066, 15.736], [8.4, 18.84, 15.793], [16.805, 10.018, 15.762], [9.242, 13.804, 15.8], [8.829, 16.32, 15.894], [10.498, 20.104, 15.883], [7.99, 7.5, 15.88], [9.658, 11.286, 15.892], [11.349, 15.053, 15.879], [13.038, 18.838, 15.892], [12.197, 10.012, 15.888], [13.864, 13.808, 15.89], [15.531, 17.6, 15.884], [14.69, 8.773, 15.894], [16.38, 12.553, 15.878], [10.084, 15.691, 17.831], [11.759, 19.474, 17.826], [9.24, 20.735, 17.831], [10.922, 10.649, 17.827], [12.598, 14.432, 17.832], [14.285, 18.213, 17.837], [13.439, 9.39, 17.839], [15.126, 13.17, 17.831], [16.801, 16.954, 17.826], [15.965, 8.129, 17.825], [8.395, 11.912, 17.83], [9.66, 18.209, 17.897], [11.343, 8.12, 17.88], [8.82, 9.392, 17.897], [10.502, 13.161, 17.886], [12.182, 16.953, 17.875], [13.862, 20.735, 17.878], [13.019, 11.914, 17.875], [14.704, 15.689, 17.876], [16.381, 19.482, 17.881], [15.542, 10.65, 17.877], [7.978, 14.441, 17.887], [10.922, 17.584, 19.875], [12.602, 7.499, 19.875], [10.081, 8.76, 19.875], [11.762, 12.542, 19.875], [13.443, 16.323, 19.875], [15.124, 20.105, 19.875], [14.283, 11.281, 19.875], [15.964, 15.063, 19.875], [8.401, 18.844, 19.875], [16.804, 10.02, 19.875], [9.241, 13.802, 19.875], [8.821, 16.323, 19.875], [10.502, 20.105, 19.875], [7.98, 7.499, 19.875], [9.661, 11.281, 19.875], [11.342, 15.063, 19.875], [13.023, 18.844, 19.875], [12.182, 10.02, 19.875], [13.863, 13.802, 19.875], [15.544, 17.584, 19.875], [14.703, 8.76, 19.875], [16.384, 12.542, 19.875], [10.081, 15.693, 21.895], [11.762, 19.475, 21.895], [9.241, 20.735, 21.895], [10.922, 10.651, 21.895], [12.602, 14.432, 21.895], [14.283, 18.214, 21.895], [13.443, 9.39, 21.895], [15.124, 13.172, 21.895], [16.804, 16.954, 21.895], [15.964, 8.13, 21.895], [8.401, 11.911, 21.895], [9.661, 18.214, 21.895], [11.342, 8.13, 21.895], [8.821, 9.39, 21.895], [10.502, 13.172, 21.895], [12.182, 16.954, 21.895], [13.863, 20.735, 21.895], [13.023, 11.911, 21.895], [14.703, 15.693, 21.895], [16.384, 19.475, 21.895], [15.544, 10.651, 21.895], [7.98, 14.432, 21.895]]}, "structure_relaxed_by_DFT": {"cell_angstrom": [[9.244, 0.0, 0.0], [0.0, 13.866, 0.0], [0.0, 0.0, 27.395]], "elements": ["Br", "Br", "Br", "Br", "Br", "Br", "K", "K", "K", "K", "K", "K", "Br", "Br", "Br", "Br", "Br", "Br", "K", "K", "K", "K", "K", "K", "Br", "Br", "Br", "Br", "Br", "Br", "K", "K", "K", "K", "K", "K", "Al", "Al", "Al", "Al", "Al", "Al", "Al", "Al", "Al", "Al", "Al", "Ni", "Ni", "Ni", "Ni", "Ni", "Ni", "Ni", "Ni", "Ni", "Ni", "Ni", "Al", "Al", "Al", "Al", "Al", "Al", "Al", "Al", "Al", "Al", "Al", "Ni", "Ni", "Ni", "Ni", "Ni", "Ni", "Ni", "Ni", "Ni", "Ni", "Ni", "Al", "Al", "Al", "Al", "Al", "Al", "Al", "Al", "Al", "Al", "Al", "Ni", "Ni", "Ni", "Ni", "Ni", "Ni", "Ni", "Ni", "Ni", "Ni", "Ni", "Al", "Al", "Al", "Al", "Al", "Al", "Al", "Al", "Al", "Al", "Al", "Ni", "Ni", "Ni", "Ni", "Ni", "Ni", "Ni", "Ni", "Ni", "Ni", "Ni"], "positions_angstrom": [[2.312, 2.307, 5.5], [2.312, 6.929, 5.5], [2.312, 11.551, 5.5], [6.934, 2.307, 5.5], [6.934, 6.929, 5.5], [6.934, 11.551, 5.5], [0.002, 13.861, 5.517], [0.002, 4.617, 5.517], [0.002, 9.239, 5.517], [4.624, 13.861, 5.517], [4.624, 4.617, 5.517], [4.624, 9.239, 5.517], [0.0, 0.0, 8.8], [0.0, 4.622, 8.8], [0.0, 9.244, 8.8], [4.622, 0.0, 8.8], [4.622, 4.622, 8.8], [4.622, 9.244, 8.8], [2.311, 2.311, 8.8], [2.311, 6.933, 8.8], [2.311, 11.555, 8.8], [6.933, 2.311, 8.8], [6.933, 6.933, 8.8], [6.933, 11.555, 8.8], [2.311, 2.33, 12.08], [2.327, 6.972, 12.105], [2.318, 11.599, 12.133], [6.927, 2.279, 12.11], [6.924, 6.899, 12.096], [6.933, 11.543, 12.076], [-0.002, 0.009, 12.007], [0.009, 4.626, 12.014], [-0.006, 9.253, 12.016], [4.625, 0.001, 12.109], [4.609, 4.615, 12.092], [4.64, 9.247, 12.093], [10.921, 17.588, 15.475], [12.603, 7.483, 15.434], [10.077, 8.767, 15.524], [11.762, 12.531, 15.417], [13.444, 16.314, 15.474], [15.119, 20.117, 15.444], [14.279, 11.285, 15.476], [15.961, 15.067, 15.435], [8.402, 18.831, 15.527], [16.802, 10.01, 15.483], [9.24, 13.799, 15.54], [8.826, 16.316, 15.645], [10.496, 20.104, 15.63], [7.985, 7.492, 15.628], [9.655, 11.28, 15.646], [11.349, 15.052, 15.622], [13.04, 18.83, 15.644], [12.2, 10.001, 15.636], [13.86, 13.801, 15.644], [15.522, 17.598, 15.635], [14.68, 8.771, 15.644], [16.375, 12.545, 15.619], [10.084, 15.684, 17.561], [11.759, 19.469, 17.555], [9.239, 20.732, 17.562], [10.922, 10.642, 17.557], [12.598, 14.43, 17.561], [14.283, 18.211, 17.573], [13.44, 9.389, 17.574], [15.126, 13.169, 17.56], [16.801, 16.956, 17.556], [15.964, 8.13, 17.553], [8.394, 11.914, 17.56], [9.664, 18.204, 17.605], [11.35, 8.111, 17.574], [8.816, 9.393, 17.606], [10.51, 13.152, 17.587], [12.182, 16.945, 17.572], [13.861, 20.734, 17.578], [13.015, 11.911, 17.573], [14.706, 15.689, 17.576], [16.374, 19.486, 17.576], [15.54, 10.654, 17.574], [7.971, 14.444, 17.59], [10.92, 17.581, 19.586], [12.601, 7.497, 19.586], [10.08, 8.757, 19.586], [11.761, 12.539, 19.586], [13.442, 16.321, 19.586], [15.122, 20.102, 19.586], [14.282, 11.278, 19.586], [15.963, 15.06, 19.586], [8.399, 18.842, 19.586], [16.803, 10.018, 19.586], [9.24, 13.8, 19.586], [8.819, 16.321, 19.586], [10.5, 20.102, 19.586], [7.979, 7.497, 19.586], [9.66, 11.278, 19.586], [11.34, 15.06, 19.586], [13.021, 18.842, 19.586], [12.181, 10.018, 19.586], [13.862, 13.8, 19.586], [15.542, 17.581, 19.586], [14.702, 8.757, 19.586], [16.383, 12.539, 19.586], [10.08, 15.69, 21.606], [11.761, 19.472, 21.606], [9.24, 20.733, 21.606], [10.92, 10.648, 21.606], [12.601, 14.43, 21.606], [14.282, 18.212, 21.606], [13.442, 9.388, 21.606], [15.122, 13.169, 21.606], [16.803, 16.951, 21.606], [15.963, 8.127, 21.606], [8.399, 11.909, 21.606], [9.66, 18.212, 21.606], [11.34, 8.127, 21.606], [8.819, 9.388, 21.606], [10.5, 13.169, 21.606], [12.181, 16.951, 21.606], [13.862, 20.733, 21.606], [13.021, 11.909, 21.606], [14.702, 15.69, 21.606], [16.383, 19.472, 21.606], [15.542, 10.648, 21.606], [7.979, 14.43, 21.606]]}, "run_times": ["search of a film's placings with PET-MAD (124 atoms): 84 s on 16 vCPUs (AMD EPYC).", "r²SCAN+rVV10 relaxation of a slab, 5 runs (36 to 124 atoms): 21 to 199 s each on 16 vCPUs (AMD EPYC, Intel Xeon).", "r²SCAN+rVV10 relaxation of a joined cell (124 atoms): 1,048 s on 16 vCPUs (Intel Xeon).", "r²SCAN+rVV10 relaxation of a bare slab, 2 runs (36 atoms): 52 to 102 s each on 16 vCPUs (AMD EPYC, Intel Xeon).", "r²SCAN+rVV10 relaxation of a bare film in the DFT code, 2 runs (88 atoms): 157 to 216 s each on 16 vCPUs (AMD EPYC, Intel Xeon).", "r²SCAN+rVV10 single point of a crystal (2 atoms): 4 s on 16 vCPUs (Intel Xeon).", "HSE06 single point of a crystal (2 atoms): 15 s on 16 vCPUs (Intel Xeon).", "r²SCAN+rVV10 single point of a joined cell (124 atoms): 145 s on 16 vCPUs (Intel Xeon)."]}